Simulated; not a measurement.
{"formula": "SrNi(SO4)2", "space_group": "R-3", "property": "magnetic ordering temperature, exchange couplings and magnons", "method": {"name": "r²SCAN+U (U = 2.4 eV on Ni) fit to collinear orders' energies, with a classical Monte Carlo", "program": "The DFT code and UppASD 6.0.2", "known_error": "On oxides and fluorides with a U it was mostly too low, and came within a quarter of the measured ordering temperature for 7 of 9 in our first test but only 1 of 11 in a second, where it gave 0.1 to 2 times the measured one, and it was far too high for a ferromagnetic iodide."}, "notes": ["These values belong to the calculated collinear order, which may well not be the real one, and another order would have others.", "The couplings are from the energies of collinear orders, with the relaxed crystal held. 6 runs were made, in cells of up to 24 atoms. The k-meshes have 36 to 49 points.", "They are fitted to E = −Σ J e·e over pairs of unit vectors, so a positive J favours parallel spins. There are 3 couplings, out to 9.0 Å, which take in those of longer bonds. The fit has no separate term for one bond within that reach. They have as many terms as there are energies, so nothing tests the fit.", "The Curie–Weiss temperature is much rougher than an ordering temperature, and can have the wrong sign where couplings compete.", "A coupling's neighbours are the number of such pairs that an atom of its first site has, on average.", "With the same couplings, quantum spins S would have mean-field and Curie–Weiss temperatures (S + 1)/S times as large as these classical ones.", "With a U the couplings and magnons may still be too strong. Classical spins order too low, which can hide that in the temperature.", "The remaining notes are on the crystal's structure and ground state.", "In our tests on oxides of divalent Mn or Ni, the gap in r²SCAN with a U was mostly too narrow, by up to 1.8 eV.", "r²SCAN+U can choose the wrong magnetic order, or give one to a crystal that really has none."], "caution": "Some of these results are doubtful; see the notes after them.", "structure": {"cell": {"a": 4.764, "c": 21.249}, "sites": [["Sr", "3a", 0, 0, 0], ["Ni", "3b", 0, 0, 0.5], ["S", "6c", 0, 0, 0.2459], ["O", "6c", 0, 0, 0.3158], ["O", "18f", 0.0083, 0.3002, 0.225]], "relaxed_in": "r²SCAN+U (U = 2.4 eV on Ni)", "starting_structure": "a calculated one from the Alexandria database"}, "values": {"curie_temperature_K": 0.48, "mean_field_temperature_K": 0.99, "curie_weiss_temperature_K": 0.99, "model_keeps_the_order": true, "magnon_bandwidth_meV": 0.39, "mean_spins_with_what_they_induce_μB": {"Ni": 2.0}, "chief_couplings": [{"pair": "Ni–Ni", "distance_Å": 4.76, "neighbours": 6, "J_meV": 0.04}, {"pair": "Ni–Ni", "distance_Å": 7.6, "neighbours": 6, "J_meV": 0.0}, {"pair": "Ni–Ni", "distance_Å": 8.97, "neighbours": 6, "J_meV": 0.0}]}, "ground_state": {"method": "r²SCAN+U", "program": "dft", "energy_above_hull_meV_per_atom": 23, "magnetic_order": "ferromagnetic", "kind_of_order_is_decided_in_this_method": false}, "notes_on_the_results": {"notes": ["All of one atom's couplings add up to: Ni +0.26 meV.", "In the model this order is stable against every small turn, so no spiral, canting or other order lies lower.", "In one direction its order has next to no stiffness, since its layers or chains are hardly coupled or since couplings cancel, and a lone layer or chain of such spins never quite orders. So the Monte Carlo's figure is only an estimate: the temperature at which the order spreads across the finite sample that was simulated, or across one of its layers. Whether and where the real crystal orders would depend on its anisotropy and on quantum fluctuations, which are left out.", "The magnons are from linear spin-wave theory without anisotropy, and some spins twist almost freely, at least in one direction, so no stiffness is given for the long waves.", "The remaining notes are on the crystal's structure and ground state.", "The magnetic order is undecided, since the lowest states are too close to rank with confidence."]}, "run_times": {"this_property": ["r²SCAN+U single point, 4 runs (24 atoms, spin-polarised): from 10 s (45 k-points) to 14 s (36 k-points) on 16 vCPUs (AMD EPYC), summing to 48 s.", "r²SCAN+U single point, 2 runs (24 atoms, 49 k-points, spin-polarised): 16 to 18 s each on 4 vCPUs (AMD EPYC).", "UppASD, classical Heisenberg Monte Carlo temperature scan with the model's ground state and spin waves (1 spin and 9 couplings per cell, supercells of some thousands of spins): 28 s on 16 vCPUs (AMD EPYC).", "Together these used 23 vCPU-minutes."]}}